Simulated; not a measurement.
{"formula": "Cu6InGe", "space_group": "P-6m2", "property": "electric field gradients and quadrupole couplings", "method": {"name": "r²SCAN", "program": "dft", "known_error": "In our tests on 74 crystals, 83 quadrupole couplings of various elements lay typically 10% from the measured ones, and within 25% four times in five, though small ones can be far off."}, "notes": ["The gradients are for atoms at rest. Vzz is the tensor's principal value of largest size. A coupling is the size of eQVzz/h, for the isotope's tabulated quadrupole moment Q (Stone, IAEA, INDC(NDS)-0833, 2021). A site's number counts its element's sites in the structure's order.", "Spin–orbit coupling is left out, which can move the gradients at and beside In. In our tests it moved some heavy elements' by next to nothing, and Bi's in Bi₂Se₃ by over half."], "caution": "Some of these results are doubtful; see the notes after them.", "structure": {"cell": {"a": 5.364, "c": 4.22}, "sites": [["Cu", "3j", 0.5024, 0.4976, 0], ["Cu", "3k", 0.8237, 0.1763, 0.5], ["In", "1a", 0, 0, 0], ["Ge", "1d", "1/3", "2/3", 0.5]], "relaxed_in": "r²SCAN", "starting_structure": "a calculated one from the Alexandria database"}, "values": {"sites": {"Cu1": {"Vzz_1e21_V_per_m2": -0.26, "asymmetry": 0.74, "Vzz_axis": "at right angles to c", "isotope": "63Cu", "quadrupole_coupling_size_MHz": 1.38, "highest_NQR_line_MHz": 0.75}, "Cu2": {"Vzz_1e21_V_per_m2": 1.18, "asymmetry": 0.25, "Vzz_axis": "at right angles to c (towards a neighbouring Ge)", "isotope": "63Cu", "quadrupole_coupling_size_MHz": 6.3, "highest_NQR_line_MHz": 3.18}, "In": {"Vzz_1e21_V_per_m2": null}, "Ge": {"Vzz_1e21_V_per_m2": -2.23, "asymmetry": 0.0, "isotope": "73Ge", "quadrupole_coupling_size_MHz": 10.6, "highest_NQR_line_MHz": 1.76}}}, "ground_state": {"method": "r²SCAN", "program": "dft", "energy_above_hull_meV_per_atom": 42, "magnetic_order": "none"}, "notes_on_the_results": {"notes": ["In 10²¹ V/m², Vzz comes out as +0.56 (asymmetry 0.00) at In. That isn't given as a value, since it changes much with the k-points.", "At Cu1, a coarser mesh of k-points changes the gradient by 6%.", "At Cu2, a coarser mesh of k-points changes the gradient by 10%.", "By Löwdin's projections, Cu1's d orbitals hold 9.76 electrons, and dxy + dx²−y² − (dxz + dyz)/2 − dz² is −0.02, with z along the axis of Vzz; Cu2's d orbitals hold 9.77 electrons, and dxy + dx²−y² − (dxz + dyz)/2 − dz² is +0.02, with z along the axis of Vzz. These counts move charge from anions to cations, so they compare only between sites with like neighbours, and to about 0.03 electron. A positive imbalance makes Vzz more positive, but uneven p orbitals, which aren't counted, often outweigh it.", "At Ge, a coarser mesh of k-points may change the gradient by up to a quarter, or by 0.04 × 10²¹ V/m² where it is small.", "The remaining notes are on the crystal's structure and ground state.", "Another structure of this formula, one from Alexandria in space group Pmm2, lies 11 meV per atom below the crystal."]}, "run_times": {"this_property": ["r²SCAN single point with electric field gradients (8 atoms, 4,275 k-points): 27 s on 16 vCPUs (Intel Xeon).", "r²SCAN single point with electric field gradients (8 atoms, 2,160 k-points): 82 s on 4 vCPUs (Intel Xeon).", "r²SCAN single point (8 atoms, 972 k-points): 70 s on 4 vCPUs (Intel Xeon).", "Together these used 17 vCPU-minutes."]}}